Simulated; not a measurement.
{"what": "The passage of one Mn atom through monolayer 1H-MoTe₂ with one Mo vacancy.", "series": ["Metals through monolayer 1H-MoTe₂ with one Mo vacancy (the metal changes)", "Mn through openings in monolayer 1H-MoTe₂ (the opening changes)", "Mn through sheets with one metal vacancy (the sheet changes)"], "method": "Plane-wave PAW DFT in our DFT code, with a smooth cutoff about 480 eV, Gaussian smearing of 0.01 eV, a dipole correction and a search for lower electronic states at each minimum and top. Structures, and every value that names no other method, are from r²SCAN+rVV10 on Γ alone, at its own lattice constant. The values of HSE06+rVV10, rev-vdW-DF2, RPBE are single points at those structures, and not their own minima or saddles. HSE06's rVV10 has our DFT code's own fitted damping. RPBE has no dispersion. Each value under energies includes the change that r²SCAN+rVV10 gave on a Γ-centred 3×3 k-mesh. The periodic cell is neutral, with one guest, and the sheet free-standing, with no substrate, metal film or field. Energies are static, with no zero-point or thermal terms, and with collinear spin and no spin–orbit coupling.", "search": "The learned potential PET-MAD-S 1.6 proposed the structures: it dropped the atom on up to ten spots of each face (or of one, where they're alike) and put it at 16 random places in the sheet, all within 2.6 Å of the defect's middle. The minima and tops given here were then relaxed in r²SCAN+rVV10, with every atom free and the cell fixed, the tops by a climbing elastic band. The atom was also dropped into the widest channel, and straight over the potential's best landing, in r²SCAN+rVV10 itself. The path is the lowest over all those hops, which may be joined through copies by symmetry. Hops that looked far lower than the highest weren't climbed. No path was tried on which the atom stays behind in place of one of the sheet's, so a lower route may exist.", "lab_check": "The barriers are unchecked, as we found no measured one for a metal's passage through a known opening. Against related measurements, mostly on supported sheets or bulk crystals, r²SCAN+rVV10 missed two of our marks. Taking a top under the free atom's energy plus 0.3 eV as passable, it gave 4 of 5 reported outcomes (3 of them inferred with DFT's help), but not the only one that was blocked, Au at bilayer silica. For K on graphene it gave a binding 46% (0.46 eV) stronger, and a height just over 7% lower, than those on graphite, against marks of 25% and 7%. It met our marks on 6 bond lengths in graphene's holes (1.2% off on average; 4 are EXAFS fits of N-doped carbon powders) and on adatoms' sites and magnetism (5 of 6 right, but not Co's site).", "known_errors": "The search can miss a lower path or minimum. A second one, with other random starts and twice the effort, moved 5 of 58 random cases' barriers by over 0.1 eV: one down by 0.4 eV (53%), and four up by 8 to 14%. Another learned potential led DFT to a barrier over 0.1 eV lower in 2 of 27 (by 4 to 5%), and to such a deeper minimum in 1 of 28 (by 7% of its binding). Cells about twice as large moved 10 barriers by 0.05 eV on average (1.5% of their mean, but 45% of the smallest), and their binding energies by up to 7%, though the cases that depend most on the k-mesh weren't among them. In 4 cases VASP, on the same structures, differed by up to 0.02 eV in the barrier (at most 8%) and up to 0.13 eV in the binding energy (29% of that one).", "definitions": "A minimum counts if the guest has pulled none of the sheet's atoms from its place and lies within 3.4 Å of the defect's axis, or else only where no other was found. A landing is the lowest such one that an atom dropped from that side relaxed into, which can lie within the sheet, or at which the proposed paths stopped at over 2.3 Å from the middle on that side, if the way from there has the same top. A barrier is the path's top over that landing, so it leaves out the energy to get away again afterwards. The binding energy is the free atom's and the empty sheet's, less that of the deepest minimum that counts, which needn't lie on the path. A height is over the sheet's middle plane, as that lies about the atom. The solid metal is Mn started in its antiferromagnetic γ form, which in r²SCAN+rVV10 slides to bcc.", "empty_sheet": {"cell": "Te42Mo20", "unstrained_lattice_constant_A": 3.54, "faces_are_alike": true, "widest_straight_channel_radius_to_the_nuclei_A": 2.06, "cell_moment_muB": {"r²SCAN+rVV10": 4.0, "HSE06+rVV10": 4.0, "rev-vdW-DF2": 4.0, "RPBE": 4.0}, "highest_filled_and_lowest_empty_level_from_the_upper_vacuum_eV": {"r²SCAN+rVV10": [-4.87, -4.43], "HSE06+rVV10": [-5.09, -4.28]}, "about": "This is the lowest form that was found from starts near the plain cut. One whose atoms have hopped to other sites could be lower.", "largest_move_as_the_opening_relaxed_A": 0.32}, "free_atom_moment_muB": {"r²SCAN+rVV10": 5.0, "HSE06+rVV10": 5.0, "rev-vdW-DF2": 5.0, "RPBE": 5.0}, "outcome": "A trap lies on the path, out of which the atom has to climb about 4.7 eV in r²SCAN+rVV10, more than the barrier from above. In r²SCAN+rVV10 the opening holds the atom 5.5 eV more tightly than the perfect sheet does, so getting away costs more than passing.", "energies": {"barrier_from_above_eV": {"r²SCAN+rVV10": 0.44, "HSE06+rVV10": 0.46, "rev-vdW-DF2": 0.43, "RPBE": 0.36}, "binding_energy_eV": {"r²SCAN+rVV10": 6.33, "HSE06+rVV10": 5.72, "rev-vdW-DF2": 6.71, "RPBE": 6.0}, "top_over_the_free_atom_eV": {"r²SCAN+rVV10": -1.57, "HSE06+rVV10": -1.41, "rev-vdW-DF2": -1.38, "RPBE": -1.02}, "top_over_the_deepest_minimum_eV": {"r²SCAN+rVV10": 4.76, "HSE06+rVV10": 4.31, "rev-vdW-DF2": 5.33, "RPBE": 4.98}, "deepest_minimum_over_the_solid_metal_eV": {"r²SCAN+rVV10": -2.88}, "top_over_the_solid_metal_eV": {"r²SCAN+rVV10": 1.88}, "deepest_minimum_over_an_adatom_on_the_perfect_sheet_eV": {"r²SCAN+rVV10": -5.48, "HSE06+rVV10": -5.01, "rev-vdW-DF2": -6.14, "RPBE": -5.83}, "top_over_an_adatom_on_the_perfect_sheet_eV": {"r²SCAN+rVV10": -0.72, "HSE06+rVV10": -0.7, "rev-vdW-DF2": -0.81, "RPBE": -0.84}}, "agreement": {"barrier_from_above": "The 4 functionals span 0.10 eV (23% of r²SCAN+rVV10's value), and agree on the sign.", "binding_energy": "The 4 functionals span 0.99 eV (16% of r²SCAN+rVV10's value), and agree on the sign.", "top_over_the_free_atom": "The 4 functionals span 0.55 eV (35% of r²SCAN+rVV10's value), and agree on the sign."}, "landing_from_above": {"height_A": 3.24, "nearest_neighbours_A": {"Te": [2.6, 2.67, 2.73]}, "guest_hirshfeld_moment_muB": 4.81, "guest_bader_charge_e": 0.75, "largest_move_of_a_sheet_atom_A": 0.31, "cell_moment_muB": {"r²SCAN+rVV10": 9.0, "HSE06+rVV10": 9.0, "rev-vdW-DF2": 1.0, "RPBE": 1.0}, "highest_filled_and_lowest_empty_level_from_the_upper_vacuum_eV": {"r²SCAN+rVV10": [-4.52, -4.14], "HSE06+rVV10": [-4.69, -3.99]}}, "deepest_minimum": {"height_A": 0.0, "nearest_neighbours_A": {"Te": [2.64, 2.64, 2.67, 2.67, 2.67, 2.67]}, "guest_hirshfeld_moment_muB": 2.95, "guest_bader_charge_e": 0.71, "largest_move_of_a_sheet_atom_A": 0.22, "cell_moment_muB": {"r²SCAN+rVV10": 1.0, "HSE06+rVV10": 1.0, "rev-vdW-DF2": 1.0, "RPBE": 1.0}, "highest_filled_and_lowest_empty_level_from_the_upper_vacuum_eV": {"r²SCAN+rVV10": [-4.71, -4.35], "HSE06+rVV10": [-5.04, -4.2]}}, "top_of_the_path": {"height_A": 3.44, "nearest_neighbours_A": {"Te": [2.62, 2.71]}, "guest_hirshfeld_moment_muB": 5.05, "guest_bader_charge_e": 0.7, "largest_move_of_a_sheet_atom_A": 0.47, "cell_moment_muB": {"r²SCAN+rVV10": 9.0, "HSE06+rVV10": 7.0, "rev-vdW-DF2": 3.0, "RPBE": 3.0}, "about_the_moments": "On the finer k-mesh r²SCAN+rVV10 gives the cell 3.0 μB, so these moments, and the splitting of any levels, come partly from the coarser one.", "highest_filled_and_lowest_empty_level_from_the_upper_vacuum_eV": {"r²SCAN+rVV10": [-4.59, -4.26], "HSE06+rVV10": [-4.84, -4.24]}, "energy_of_bending_the_sheet_alone_eV": 0.53}, "path": {"about": "From above to below, in r²SCAN+rVV10, without the finer mesh. Energies count from the landing from above, and the images' include the smearing's entropy.", "steps": [{"minimum_eV": 0.0, "height_A": 3.24, "nearest_neighbours_A": {"Te": [2.6, 2.67, 2.73]}}, {"hop": "climbed", "top_eV": 0.42, "images_height_A": [3.24, 3.33, 3.44, 3.29, 3.12, 2.37, 1.25, 0.32, 0.0], "images_eV": [0.0, 0.12, 0.42, 0.18, -0.05, -0.78, -1.64, -3.56, -4.3], "images_cell_moment_muB": [9.0, 9.0, 9.0, 9.0, 7.0, 5.0, 3.0, 1.0, 1.0]}, {"minimum_eV": -4.3, "height_A": 0.0, "nearest_neighbours_A": {"Te": [2.64, 2.64, 2.67, 2.67, 2.67, 2.67]}}, {"hop": "a copy of another by symmetry", "top_eV": 0.42, "images_height_A": [-0.0, -0.32, -1.25, -2.37, -3.12, -3.29, -3.44, -3.33, -3.24], "images_eV": [-4.3, -3.56, -1.64, -0.78, -0.05, 0.18, 0.42, 0.12, 0.0], "images_cell_moment_muB": [1.0, 1.0, 3.0, 5.0, 7.0, 9.0, 9.0, 9.0, 9.0]}, {"minimum_eV": 0.0, "height_A": -3.24, "nearest_neighbours_A": {"Te": [2.6, 2.67, 2.73]}}], "crosses_this_far_from_the_axis_A": 0.1}, "structures": {"about": "Cartesian positions in Å, from r²SCAN+rVV10, of the guest and of 24 of the sheet's atoms about its way.", "cell": [[15.928, 3.065, 0.0], [-10.619, 12.261, 0.0], [0.0, 0.0, 18.0]], "empty": ["Te 1.80 -1.00 1.67", "Te 1.80 -1.00 -1.67", "Mo -1.86 3.22 0.00", "Te 0.00 1.91 1.51", "Te 0.00 1.90 -1.51", "Te -1.76 5.14 1.86", "Te -1.76 5.14 -1.86", "Mo 3.71 -0.03 0.00", "Te 5.37 -1.05 1.85", "Te 5.37 -1.05 -1.85", "Mo 1.85 3.23 0.00", "Te 3.54 2.03 1.79", "Te 3.54 2.03 -1.79", "Te 1.76 5.15 1.86", "Te 1.76 5.15 -1.86", "Mo 5.31 3.07 0.00", "Mo -1.83 -3.14 0.00", "Te 0.00 -4.06 -1.80", "Mo -3.72 -0.03 0.00", "Te -1.80 -1.00 1.67", "Te -1.80 -1.00 -1.67", "Te -3.55 2.03 1.79", "Te -3.55 2.03 -1.79", "Mo 1.83 -3.14 0.00"], "landing_from_above": ["Mn 1.47 3.01 3.23", "Te 1.82 -1.06 1.75", "Te 1.75 -0.98 -1.63", "Mo -1.81 3.22 -0.02", "Te -0.06 1.78 1.52", "Te 0.00 2.08 -1.76", "Te -1.77 5.14 1.85", "Te -1.76 5.16 -1.86", "Mo 3.69 -0.06 0.05", "Te 5.38 -1.07 1.87", "Te 5.33 -1.05 -1.83", "Mo 1.79 3.19 0.03", "Te 3.57 2.02 1.80", "Te 3.51 2.03 -1.72", "Te 1.77 5.25 1.81", "Te 1.77 5.15 -1.80", "Mo 5.31 3.11 0.02", "Mo -1.80 -3.16 0.00", "Te 0.02 -4.06 -1.81", "Mo -3.70 -0.07 0.00", "Te -1.85 -1.06 1.71", "Te -1.77 -0.99 -1.65", "Te -3.54 2.03 1.75", "Te -3.53 2.02 -1.77", "Mo 1.81 -3.14 0.01"], "deepest_minimum": ["Mn 0.09 -0.05 0.00", "Te 1.80 -1.04 1.75", "Te 1.80 -1.04 -1.75", "Mo -1.88 3.12 0.00", "Te -0.03 2.01 1.70", "Te -0.03 2.00 -1.70", "Te -1.77 5.12 1.82", "Te -1.77 5.12 -1.82", "Mo 3.63 -0.02 0.00", "Te 5.35 -1.04 1.82", "Te 5.35 -1.04 -1.82", "Mo 1.80 3.13 0.00", "Te 3.54 2.04 1.79", "Te 3.54 2.04 -1.79", "Te 1.76 5.12 1.83", "Te 1.76 5.12 -1.83", "Mo 5.31 3.06 0.00", "Mo -1.81 -3.13 0.00", "Te 0.00 -4.09 -1.79", "Mo -3.65 0.07 0.00", "Te -1.75 -0.98 1.70", "Te -1.75 -0.98 -1.70", "Te -3.58 2.06 1.82", "Te -3.58 2.06 -1.82", "Mo 1.83 -3.13 0.00"], "top_of_the_path": ["Mn 1.42 1.99 3.34", "Te 1.97 -1.09 2.09", "Te 1.70 -0.95 -1.54", "Mo -1.86 3.25 -0.13", "Te -0.07 1.71 1.21", "Te -0.05 2.18 -1.89", "Te -1.76 5.11 1.80", "Te -1.79 5.24 -1.90", "Mo 3.66 -0.15 0.06", "Te 5.41 -1.05 1.89", "Te 5.34 -1.06 -1.80", "Mo 1.78 3.23 -0.06", "Te 3.57 2.01 1.70", "Te 3.53 1.97 -1.73", "Te 1.74 5.11 1.84", "Te 1.78 5.17 -1.88", "Mo 5.35 3.10 -0.01", "Mo -1.82 -3.16 0.03", "Te 0.05 -4.04 -1.73", "Mo -3.72 -0.05 -0.05", "Te -1.81 -1.01 1.65", "Te -1.78 -1.01 -1.67", "Te -3.52 2.04 1.70", "Te -3.58 2.03 -1.85", "Mo 1.79 -3.08 0.14"]}, "run_times": ["relaxation with r²SCAN+rVV10 in our DFT code (3 atoms): 9 s on 8 vCPUs (AMD EPYC).", "starting structures, relaxed by the learned potential PET-MAD-S 1.6 (62 atoms): 40 s on 4 vCPUs (AMD EPYC).", "r²SCAN+rVV10 relaxations in our DFT code, with searches for lower electronic states, 27 runs (62 to 63 atoms): 270 to 1,751 s each on 16 vCPUs (AMD EPYC, Intel Xeon).", "a search for resting places and paths, by the learned potential PET-MAD-S 1.6 (63 atoms): 81 s on 8 vCPUs (Intel Xeon).", "r²SCAN+rVV10 climbing elastic band in our DFT code, with a search for lower electronic states at its top (63 atoms): 2,399 s on 16 vCPUs (AMD EPYC).", "single points in our DFT code, with searches for lower electronic states, by r²SCAN+rVV10, rev-vdW-DF2, RPBE, 5 runs (1 to 63 atoms): 38 to 6,515 s each on 16 vCPUs (AMD EPYC, Intel Xeon).", "HSE06+rVV10 single point in our DFT code, started from r²SCAN+rVV10's, with searches for lower electronic states, 3 runs (63 atoms): 6,867 to 10,625 s each on 16 vCPUs (AMD EPYC 9755, Intel Xeon).", "single points in our DFT code, with searches for lower electronic states, by r²SCAN+rVV10 (62 atoms): 370 s on 16 vCPUs (AMD EPYC).", "HSE06+rVV10 single point in our DFT code, started from r²SCAN+rVV10's, with searches for lower electronic states, 2 runs (1 to 62 atoms): 14 to 109 s each on one H200.", "r²SCAN+rVV10 relaxation of the solid metal in our DFT code (2 atoms): 13 s on 8 vCPUs (AMD EPYC)."]}